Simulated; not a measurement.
{"formula": "ScGe3", "space_group": "Cmcm", "property": "surface energy and work function", "of": {"face": "(1 3 1)", "termination": "2 Ge, with Ge at 0.16 Å beneath it as cut"}, "method": {"name": "r²SCAN on a slab", "program": "dft", "known_error": "In our r²SCAN tests, work functions were 0.2 eV too low on average and up to 0.7 (37 faces of 16 crystals), and five elements' mean surface energies within 21% of measurement; compounds' are untested."}, "notes": ["The surface stress is rough: in our test on one face of a metal, it went from 0.8 to 1.9 N/m with the mesh and the thickness.", "The cut breaks 17.1 Sc–Ge (2.84 to 3.12 Å) and 8.5 Ge–Ge (2.53 to 2.73 Å) bonds per nm², for the two new faces together.", "The slab is bare and stoichiometric. A learned potential (PET-OMat) chose its cut and starting positions, from which r²SCAN relaxed it. A reconstruction may have been missed, and no other thickness was tried."], "values": {"surface_energy_J_per_m2": 0.96, "work_function_eV": 4.2, "tensile_surface_stress_averaged_over_directions_N_per_m": 1.0, "outer_atoms_move_out_from_slab_middle_A": {"Ge": -0.03}}, "structure": {"cell": {"a": 3.878, "b": 19.889, "c": 3.831}, "sites": [["Sc", "4c", 0, 0.0812, 0.25], ["Ge", "4c", 0, 0.4585, 0.25], ["Ge", "4c", 0, 0.6865, 0.25], ["Ge", "4c", 0, 0.812, 0.25]], "relaxed_in": "r²SCAN", "starting_structure": "a calculated one from the Alexandria database", "slab": {"atoms": 40, "thickness_A": 12.6, "surface_cell": {"a": 5.45, "b": 10.83, "gamma": 83.0}}}, "ground_state": {"method": "r²SCAN", "program": "dft", "energy_above_hull_meV_per_atom": 63, "magnetic_order": "none"}, "run_times": {"this_property": ["The learned potential PET-OMat, first guess at the structure, which DFT may not use (8 atoms): 6 s on 4 vCPUs (AMD EPYC).", "The learned potential PET-OMat, screening and relaxations of candidate slabs, 3 runs (at most 112 atoms): from 21 s (1 face) to 2.5 min (14 faces) on 16 vCPUs, summing to 3.2 min.", "r²SCAN relaxation in a fixed cell, 3 runs (cell with vacuum): from 21 s (16 atoms, 100 k-points, 4 steps) to 85 s (40 atoms, 28 k-points, 7 steps) on 16 vCPUs (Intel Xeon), summing to 2.9 min.", "r²SCAN single point, 6 runs: from 22 s (16 atoms, 210 k-points, cell with vacuum) to 2.0 min (40 atoms, 50 k-points, cell with vacuum) on 16 vCPUs (Intel Xeon), summing to 4.6 min.", "Together these used 2.9 vCPU-hours.", "These runs were for 3 cuts of its faces together."]}}